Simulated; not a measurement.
{"formula": "Ba2YCu3O6", "space_group": "P4/mmm", "property": "dielectric response", "method": {"name": "PBEsol+U (U = 7 eV on Cu) perturbation theory, at 0 K, in its magnetic order", "program": "dft", "known_error": "In our tests of PBEsol on magnetic insulators, nearly all with a U, the electronic permittivity was typically 17% above the measured one (17 crystals, whose mean errors ran from 5 to 40%), and the static one typically 15% off, mostly too high, and at worst by about 43% (19, many measured at room temperature)."}, "notes": ["The indices and the reflectance, at normal incidence, hold well below the gap and above the vibrations, and the polarisability is by Clausius and Mossotti's relation. A single permittivity is a mean over directions, and the single index and the reflectance follow from the mean electronic permittivity. The principal indices are listed lowest first, and the birefringence is their spread.", "Tensors have x along a and y in the plane of a and b, and a Born tensor is that of the atom at its site's listed position, with a row for each direction of the field. An element's sites are numbered in the structure's order.", "The listed frequencies are harmonic, at Γ and transverse, with each degenerate set given once. Stability away from Γ wasn't calculated.", "The remaining notes are on the crystal's structure and ground state.", "r²SCAN can choose the wrong magnetic order, or give one to a crystal that really has none."], "caution": "Some of these results are doubtful; see the notes after them.", "values": {"static_permittivity": 17.7, "electronic_permittivity": 6.16, "ionic_permittivity": 11.5, "refractive_index": 2.48, "principal_refractive_indices": [2.196, 2.614, 2.614], "birefringence": 0.419, "reflectance_below_the_gap": 0.181, "electronic_polarisability_Å3_per_formula_unit": 26.2, "static_permittivity_tensor": [[18.8, 0, 0], [0, 18.8, 0], [0, 0, 15.3]], "electronic_permittivity_tensor": [[6.83, 0, 0], [0, 6.83, 0], [0, 0, 4.82]], "born_charges_e": [{"site": "Ba", "mean": 2.78, "tensor": [[2.97, 0, 0], [0, 2.97, 0], [0, 0, 2.41]]}, {"site": "Y", "mean": 3.9, "tensor": [[3.79, 0, 0], [0, 3.79, 0], [0, 0, 4.14]]}, {"site": "Cu1", "mean": 0.25, "tensor": [[-0.48, 0, 0], [0, -0.48, 0], [0, 0, 1.7]]}, {"site": "Cu2", "mean": 2.01, "tensor": [[2.43, 0, 0], [0, 2.43, 0], [0, 0, 1.16]]}, {"site": "O1", "mean": -2.21, "tensor": [[-1.96, 0, 0], [0, -1.96, 0], [0, 0, -2.7]]}, {"site": "O2", "mean": -2.33, "tensor": [[-2.99, 0, 0], [0, -2.1, 0], [0, 0, -1.89]]}], "infrared_active_frequencies_cm-1": [78, 105, 107, 139, 174, 202, 218, 320, 343, 592, 617], "permittivity_that_each_adds": [0.04, 2.71, 0.38, 1.83, 1.58, 0.23, 1.67, 1.44, 0.96, 0.55, 0.11], "other_optical_frequencies_cm-1": [49, 123, 130, 135, 162, 170, 323, 350, 430, 564, 584], "highest_polar_longitudinal_frequency_cm-1": 648}, "measured": ["Measured: static permittivity 20 (approximate value)."], "structure": {"cell": {"a": 3.846, "c": 11.898}, "sites": [["Ba", "2g", 0, 0, 0.3061], ["Y", "1a", 0, 0, 0], ["Cu", "1d", 0.5, 0.5, 0.5], ["Cu", "2h", 0.5, 0.5, 0.1352], ["O", "2h", 0.5, 0.5, 0.3489], ["O", "4i", 0, 0.5, 0.1205]], "relaxed_in": "r²SCAN", "starting_structure": "a calculated one from the Materials Project"}, "ground_state": {"method": "r²SCAN", "program": "dft", "energy_above_hull_meV_per_atom": 0, "magnetic_order": "antiferromagnetic"}, "notes_on_the_results": {"notes": ["In r²SCAN the gap is under 0.3 eV, so the crystal was relaxed again in PBEsol+U, with a U of 7 eV on Cu. These results are for that crystal, and the structure that is given is the one from which it began. The new cell is 1.5% smaller, and its gap on the k-mesh is 0.60 eV.", "The least direct gap is only 1.26 eV in PBEsol+U, whose gaps are usually too narrow, so the electronic permittivity and the figures that follow from it may be too large. In our tests r²SCAN's ε∞ was 7% above measurement in GaAs, but 29% in Cu₂O, whose band edge has d states.", "Of the 11.5 that the ions add to the mean permittivity, 2.71 comes from the vibration at 105 cm⁻¹ (kinetic energy 66% Cu and 27% Ba), 1.83 from that at 139 cm⁻¹ (41% Cu, 38% Ba and 20% O) and 1.67 from that at 218 cm⁻¹ (86% O and 13% Cu). The polar vibrations' mean frequency, weighted by what each adds and taken over inverse squares, is 153 cm⁻¹.", "The lowest optical vibration's kinetic energy is 82% Ba and 11% O, and the highest one's 72% O and 27% Cu.", "With so narrow a gap the electronic permittivity can be far off.", "The structure's symmetry forbids piezoelectricity.", "The remaining notes are on the crystal's structure and ground state.", "Without a U, the gap in r²SCAN of a compound with moments on an open d shell can be several times too narrow."]}, "run_times": {"this_property": ["PBEsol+U single point, 5 runs (24 atoms, spin-polarised): from 11 s (16 k-points, light settings) to 43 s (128 k-points) on 4 vCPUs (AMD EPYC), summing to 1.7 min.", "PBEsol+U search for the lowest filling of the orbitals, 2 runs (24 atoms, 8 k-points, spin-polarised, light settings): 8 to 62 s each on 4 vCPUs (AMD EPYC).", "PBEsol+U relaxation (24 atoms, 64 k-points, spin-polarised, 7 steps): 26 s on 16 vCPUs (AMD EPYC).", "PBEsol+U single point with band energies, 2 runs (24 atoms, 128 k-points, spin-polarised): 11 s (bands at 16 k-points) and 24 s (bands at 55 k-points) on 16 vCPUs (AMD EPYC).", "PBEsol+U DFPT Γ-point phonons, permittivity and Born charges with their ground state (24 atoms, 64 k-points, 288-point k-mesh for the field's response in a reduced basis, spin-polarised): 17 min on 32 vCPUs (AMD EPYC).", "Together these used 9.3 vCPU-hours."]}}